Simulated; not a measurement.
{"formula": "NiPS3", "space_group": "C2/m", "property": "a calculation that gave no result", "of": "a magnetic insulator's quasiparticle gap, and each spin's band edges", "method": {"name": "spin-polarised G₀W₀, starting from the crystal as relaxed in r²SCAN+rVV10", "program": "VASP 6.6.1", "settings": {"start": "HSE06"}, "in_general": "One step of many-body perturbation theory corrects each spin's band edges, in the ground state's magnetic order. Multiplets and phonons are left out, as is spin–orbit coupling unless named. Against 15 magnets' measured, mostly optical gaps, G₀W₀ from r²SCAN missed by 0.35 eV on average. From HSE06 it was near for Mn²⁺, and otherwise 0.8–1.8 eV too wide. In one more, nearly gapless in r²SCAN, both were far too narrow. VASP calculates every self-energy. Our own scripts extrapolate its results in mesh and basis, carry the basis's effect from state to state by a fit, interpolate between k-points, and add spin–orbit shifts from r²SCAN+U, or else PBEsol+U."}, "notes": ["Its times may leave out other runs that it had begun."], "structure": {"cell": {"a": 5.806, "b": 10.053, "c": 6.628, "beta": 106.88}, "sites": [["Ni", "4g", 0, 0.1666, 0], ["P", "4i", 0.4424, 0, 0.8295], ["S", "4i", 0.2384, 0, 0.241], ["S", "8j", 0.2516, 0.3287, 0.2403]], "relaxed_in": "r²SCAN+rVV10", "starting_structure": "a calculated one from the Materials Project"}, "notes_on_the_results": {"notes": ["GW on this cell needed more memory than we give it."]}, "run_times": {"this_calculation": ["VASP, G₀W₀@HSE06 quasiparticle energies with ground states in r²SCAN and HSE06 (20 atoms, 3 k-points, 928 bands, 100 eV screening cutoff, spin-polarised): 33 min on 16 vCPUs (AMD EPYC).", "VASP, G₀W₀@HSE06 quasiparticle energies with ground states in r²SCAN and HSE06, out of memory (20 atoms, 2×2×2 k-mesh, 100 eV screening cutoff, spin-polarised): 27 min on 32 vCPUs (AMD EPYC).", "Together these used 23 vCPU-hours."]}}